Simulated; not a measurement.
{"formula": "Sm2O2Se", "space_group": "P-3m1", "property": "electronic permittivity and Born charges", "method": {"name": "HSE06 perturbation theory, with the ions held, on the structure from r²SCAN", "program": "our DFT code", "known_error": "In our tests of HSE06 on 19 crystals without moments, the electronic permittivity was typically 2% from the measured one, and at worst 35% too low, but no tested crystal had 4f in the core."}, "notes": ["The indices and the reflectance, at normal incidence, hold well below the gap and above the vibrations, and the polarisability is by Clausius and Mossotti's relation. A single permittivity is a mean over directions, and the single index and the reflectance follow from the mean electronic permittivity. The principal indices are listed lowest first, and the birefringence is their spread.", "Tensors have x along a and y in the plane of a and b, and a Born tensor is that of the atom at its site's listed position, with a row for each direction of the field.", "The structure's stability wasn't tested in HSE06.", "The remaining notes are on the crystal's structure and ground state.", "Sm is calculated as trivalent, with its 4f electrons held in the core, so their moment and levels are left out. Its PAW file is pslibrary's, regenerated with an added f projector that was set by agreement with VASP.", "Sm's empty 4f level may really lie below the conduction band, and narrow the gap.", "The gap in r²SCAN is usually too narrow, unless a real 4f level lies inside it."], "caution": "The crystal's structure or ground state is in some doubt; see the notes after the results.", "values": {"electronic_permittivity": 4.97, "refractive_index": 2.23, "principal_refractive_indices": [2.228, 2.228, 2.234], "birefringence": 0.005, "reflectance_below_the_gap": 0.145, "electronic_polarisability_Å3_per_formula_unit": 12.7, "electronic_permittivity_tensor": [[4.97, 0, 0], [0, 4.97, 0], [0, 0, 4.99]], "born_charges_e": [{"site": "Sm", "mean": 3.88, "tensor": [[3.75, 0, 0], [0, 3.75, 0], [0, 0, 4.13]]}, {"site": "O", "mean": -2.78, "tensor": [[-2.69, 0, 0], [0, -2.69, 0], [0, 0, -2.96]]}, {"site": "Se", "mean": -2.19, "tensor": [[-2.11, 0, 0], [0, -2.11, 0], [0, 0, -2.34]]}]}, "structure": {"cell": {"a": 3.935, "c": 6.943}, "sites": [["Sm", "2d", "1/3", "2/3", 0.2895], ["O", "2d", "1/3", "2/3", 0.6254], ["Se", "1a", 0, 0, 0]], "relaxed_in": "r²SCAN", "starting_structure": "a measured one from the Crystallography Open Database"}, "ground_state": {"method": "r²SCAN", "program": "our DFT code", "energy_above_hull_meV_per_atom": 0, "magnetic_order_without_4f_moments": "none"}, "notes_on_the_results": {"notes": ["The field's first k-mesh was too coarse, so HSE06's response is from a finer one.", "The remaining notes are on the crystal's structure and ground state.", "Learned potentials relaxed some other structures of this formula and put them higher, and DFT didn't calculate them, so one may still be lower."]}, "run_times": {"this_property": ["Our DFT code, HSE06 single point (5 atoms, 36 k-points): 12 s on 16 vCPUs (AMD EPYC).", "Our DFT code, HSE06 DFPT permittivity and Born charges with their ground state, 2 runs (5 atoms): 76 s (36 k-points) and 5.3 min (144 k-points, 144-point k-mesh for the field's response in a reduced basis, 400-point k-mesh for the sum of the electric susceptibility, 18-point k-mesh for the exact exchange in that response) on 16 vCPUs (AMD EPYC).", "Together these used 1.8 vCPU-hours."]}}